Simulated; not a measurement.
{"formula": "CePtGa3", "space_group": "I4mm", "property": "magnetic moments under pressure", "method": {"name": "r²SCAN, from cells of slightly less and more volume with the shape and atoms relaxed, at 0 K", "program": "dft", "known_error": "In our tests of r²SCAN on three strongly magnetic metals, the net moment's fall with pressure was within 12% of the measured one in two of them, but three times too small in YFe₂, and in 29 crystals whose d ln m/d ln V was 1 or more, another meta-GGA found no magnetic order in half, and typically differed by a factor of two in the rest."}, "notes": ["The values leave out spin–orbit coupling.", "The remaining notes are on the crystal's structure and ground state.", "r²SCAN leaves the 4f electron of trivalent Ce at the Fermi level, which can make an insulator a metal. A partly filled 4f shell has several states in r²SCAN, and a calculation can end in one that is up to 0.1 eV per atom above the lowest.", "r²SCAN can give a metal moments that are too large, or that the real one lacks, and can choose the wrong order."], "caution": "Some of these results are doubtful; see the notes after them.", "structure": {"cell": {"a": 4.323, "c": 10.498}, "sites": [["Ce", "2a", 0, 0, 0], ["Pt", "2a", 0, 0, 0.3575], ["Ga", "2a", 0, 0, 0.5901], ["Ga", "4b", 0, 0.5, 0.2391]], "relaxed_in": "r²SCAN", "starting_structure": "a calculated one from the Open Quantum Materials Database"}, "values": {"log_moment_slope_with_log_volume": 1.03, "hydrostatic_bulk_modulus_GPa": 93.8}, "ground_state": {"method": "r²SCAN", "program": "dft", "energy_above_hull_meV_per_atom": 6, "magnetic_order": "antiferromagnetic", "kind_of_order_is_decided_in_this_method": false}, "notes_on_the_results": {"notes": ["With 2% less and more volume (steps of 0.02 in ln V), and the shape and atoms relaxed, in the same magnetic order, the pressure changes by +1.96 and −1.79 GPa, which is a bulk modulus of 93.8 GPa. Each 1% of volume changes a by 0.39% and c by 0.22%.", "The integral of the spin density's size, which is 0.22 μB per atom, changes by −2.17% when squeezed and by +1.94% when stretched, so d ln m/d ln V is 1.03.", "Its elastic constants didn't settle whether the structure is mechanically stable, and these results are for it with its symmetry kept.", "The remaining notes are on the crystal's structure and ground state.", "The crystal lies 6 meV per atom above another structure of this formula, one built by analogy in space group Cmcm.", "The magnetic order is undecided, since the lowest states are too close to rank with confidence."]}, "run_times": {"this_property": ["r²SCAN relaxation in a fixed cell, 7 runs (10 atoms, 480 k-points, spin-polarised): from 3.4 min (2 steps) to 5.8 min (4 steps) on 16 vCPUs (AMD EPYC), summing to 32 min."]}}